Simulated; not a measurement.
{"subject": "Diffusion of one Zn adatom on Au(100)", "series": ["Adatoms on Au(100), in which the adatom changes", "Zn adatoms on metals' fcc (100) faces, in which the substrate's metal changes"], "substrate": "The cell has Au₈₀ and one adatom, in 11.60 × 11.60 Å at 90°, and is 23.7 Å high. It was cut from the fcc crystal (a = 4.101 Å in r²SCAN+rVV10), with close-packed rows along x, and its lowest 32 atoms are held. The clean slab was relaxed in each semilocal method, also from one random shake, which found nothing lower by over 0.02 eV. No other reconstruction was tried, whatever the real face does.", "method": {"r²SCAN+rVV10": "Plane-wave PAW in the DFT code, with a cutoff of 450 eV (the middle of a smooth one), 3 × 3 k-points centred on Γ, Gaussian smearing of 0.15 eV extrapolated to zero, and a dipole correction. Sites and saddles were run without spin, unless a test of each found a lower magnetic state. Each site and saddle is converged to 0.03 eV/Å on DFT's own forces, and each saddle's DFT curvature along its path is negative or nearly zero, unless a doubt says otherwise. Forces had an SCF tolerance of 1e-6 eV an atom, which is looser than the default. Each energy had the default, and the program's search for lower electronic states.", "PBEsol": "Converged in the same way at its own lattice constant (-0.4%), with a cutoff of 420 eV. Its points began at r²SCAN+rVV10's, and it had no search of its own for other sites or paths.", "RPBE": "Converged in the same way at its own lattice constant (+2.4%), with a cutoff of 420 eV. r²SCAN+rVV10's points didn't give its barriers, so it had a search of its own, from those paths.", "search": "The learned potential PET-MAD-S v1.6.0, corrected to this case's 18 r²SCAN+rVV10 points, proposed the structures. From 5 unlike places it found 1 site and traced 1 path between sites, and 2 exchanges with one surface atom, of which DFT followed the lowest if it came within about 0.6 eV of the hops. Every energy here is DFT's, but which sites a saddle joins, and the stability of each point in other directions, rest on that corrected potential.", "left_out": "The energies have no zero-point or thermal part, and no spin–orbit coupling. The cell is neutral, and the surface has no defects but those named."}, "known_errors": ["Against 87 measured barriers on flat faces, mostly of metals, r²SCAN+rVV10's median error is 26% (0.08 eV), more often too high than too low, which misses our mark of 20%. Between cases that share an adatom or a substrate and differ by over 0.1 eV, it has the right order in 169 of 186 pairs, with a mean error of 47% of the mean difference. The measurements have errors too, and those of different laboratories sometimes differ severalfold. On the 67 that all three have, the median errors are 25% in r²SCAN+rVV10, 26% in PBEsol and 19% in RPBE.", "Against 26 measured adsorption energies of metal atoms, nearly all on metals, r²SCAN+rVV10's median error is 26% (0.53 eV; always guessing the measured median gives 15%), and it binds too strongly in 21. That misses our mark of 10%.", "A harder search from other starts, begun on another potential, was made for 24 random cases of this sort. It changed none of 31 barriers by over 0.03 eV, and 2 more had a value in only one of the searches. Rearranged structures are only met by chance, and it met one over 0.1 eV below the usual search's lowest in 1 of those cases. In one its lowest site was 1.6 eV (20%) higher.", "In 15 random cases on flat metals, two more layers with a finer k-mesh and more vacuum changed barriers by a mean of 0.01 eV (2% of their mean size) and at most 0.03 eV, and adsorption energies by a mean of 0.04 eV (1% or less of their mean size) and at most 0.14 eV. In 1 case the larger cell gave no barrier. In one more the two cells' lowest sites were unlike structures, 2.8 eV apart.", "In 11 random cases on flat metals, a wider cell changed barriers by a mean of 0.01 eV (3% of their mean size) and at most 0.07 eV, and adsorption energies by a mean of 0.04 eV (1% of their mean size) and at most 0.11 eV. In one more the two cells' lowest sites were unlike structures, 1.1 eV apart."], "meanings": "An adsorption energy is from the clean slab and the free atom, and is negative where the atom binds. A barrier for hopping is the highest saddle on the lowest route that was found from the adatom's lowest site to a copy of it, less that site's energy. A structure counts as rearranged, and not as a site, if an atom of the slab has left its place, or if the adatom lies over 2 Å below where it would touch the slab from above (by covalent radii). In an exchange the adatom takes a surface atom's place, and that atom becomes the adatom. Its barrier also counts from the lowest site.", "doubts": ["Some of these results are doubtful; see the notes after them."], "energies_eV": {"barrier for exchange with a surface atom": {"r²SCAN+rVV10": 0.267, "PBEsol": 0.332, "RPBE": 0.12}, "adsorption energy": {"r²SCAN+rVV10": -2.066, "PBEsol": -1.981, "RPBE": -1.105}}, "agreement_between_methods": ["The barrier for hopping spans 0.199 eV among these 3 methods, or 33% of their mean size.", "The adsorption energy spans 0.961 eV among these 3 methods, or 56% of their mean size.", "Of the easiest hop and exchange, exchange is lower in r²SCAN+rVV10, PBEsol and RPBE.", "They agree on the sign of each energy that more than one of them gives."], "rates_per_second": {"about": "At 25, 100, 250 and 400 °C, for crossing one copy of that saddle from the site that its barrier counts from, by transition-state theory with no tunnelling or recrossing. Every method takes r²SCAN+rVV10's prefactors, which treat the adatom alone, on a held slab, as a quantum harmonic oscillator. The prefactors haven't been checked against measurements, and an error of 0.1 eV in a barrier changes a rate 49-fold at 25 °C and 5.6-fold at 400 °C.", "hopping, in the easiest direction": {"prefactor": "5.8e12, 5.7e12, 5.7e12, 5.6e12 (from vibrations of 3.9, 4.9 and 4.9 THz at the site, and 3.8 and 4.5 THz across the saddle)", "r²SCAN+rVV10": "2.4e1, 4.7e3, 1.9e6, 5.2e7", "PBEsol": "2.3e1, 4.5e3, 1.8e6, 5.1e7", "RPBE": "5.4e4, 2.2e6, 1.5e8, 1.6e9", "fastest_over_slowest": "2.3e3, 4.9e2, 83, 31"}, "exchange with a surface atom": {"prefactor": "5.8e12, 5.7e12, 5.7e12, 5.6e12 (assumed to be that for hopping in the easiest direction, so these rates may be tenfold off or more)", "note": "The barrier is under 3 kT from 250 °C in RPBE. The motion is then no longer by separate hops, and the rate is only a scale.", "r²SCAN+rVV10": "1.8e8, 1.4e9, 1.5e10, 5.7e10", "PBEsol": "1.4e7, 1.9e8, 3.6e9, 1.8e10", "RPBE": "5.4e10, 1.4e11, 4.0e11, 7.1e11", "fastest_over_slowest": "3.8e3, 7.3e2, 1.1e2, 39"}}, "routes_in_r²SCAN+rVV10": {"barrier for hopping, in the easiest direction": "Routes of this height span the whole plane. On the corrected potential one of them has 1 move, of 2.9 Å, and advances by (0.0, 2.9) Å.", "barrier for exchange with a surface atom": "On the corrected potential the Au atom that is pushed out ends 3.8 Å from where the adatom was."}, "sites_and_saddles_in_r²SCAN+rVV10": {"lowest site": {"place": "a fourfold hollow", "nearest_neighbours_A": "4 Au at 2.52", "height_over_the_clean_slab's_outermost_atom_A": 1.26, "most_displaced_atom_of_the_slab": "Au, by 0.18 Å", "adatom's_Bader_charge_e": 0.52, "adatom's_Hirshfeld_moment_muB": 0.0, "change_in_the_work_function_eV": -0.18, "atoms_around_the_adatom_A": "Zn 0.00 0.00 0.00; Au 1.57 -1.57 -1.19; Au 1.57 1.57 -1.19; Au -1.57 1.57 -1.19; Au -1.57 -1.57 -1.19; Au 0.00 0.00 -3.24"}, "saddle of the hop": {"place": "a bridge", "nearest_neighbours_A": "1 Au at 2.48, 1 Au at 2.49", "height_over_the_clean_slab's_outermost_atom_A": 1.95, "most_displaced_atom_of_the_slab": "Au, by 0.17 Å", "adatom's_Bader_charge_e": 0.38, "adatom's_Hirshfeld_moment_muB": 0.0, "change_in_the_work_function_eV": -0.25, "adatom's_rough_share_of_the_motion_along_the_path": 0.95, "atoms_around_the_adatom_A": "Zn 0.00 0.00 0.00; Au 0.00 -1.61 -1.89; Au 0.00 1.62 -1.89; Au 2.90 -1.46 -1.94; Au 2.90 1.46 -1.94; Au -2.90 1.46 -1.94; Au -2.90 -1.46 -1.94; Au 1.42 0.00 -3.95"}, "saddle of the exchange": {"energy_over_the_lowest_site_eV": 0.267, "nearest_neighbours_A": "1 Au at 2.47, 2 Au at 2.51, 1 Au at 2.72", "height_over_the_clean_slab's_outermost_atom_A": 0.55, "most_displaced_atom_of_the_slab": "Au, by 1.79 Å, with its neighbours 1 Zn at 2.47, 2 Au at 2.64, 1 Au at 2.86, 1 Au at 3.09 Å", "adatom's_Bader_charge_e": 0.6, "adatom's_Hirshfeld_moment_muB": 0.0, "change_in_the_work_function_eV": -0.05, "adatom's_rough_share_of_the_motion_along_the_path": 0.59, "atoms_around_the_adatom_A": "Zn 0.00 0.00 0.00; Au -1.70 -1.70 0.55; Au -0.81 2.31 -0.55; Au 2.31 -0.81 -0.55; Au 0.68 0.68 -2.55; Au 2.11 2.11 -0.54; Au -2.16 0.74 -2.54; Au 0.74 -2.16 -2.54; Au -0.50 -3.79 -0.54; Au -3.79 -0.50 -0.54; Au -2.10 -2.10 -2.49"}, "end of the exchange": {"nearest_neighbours_A": "1 Au at 2.49, 1 Au at 2.63, 2 Au at 2.65, 2 Au at 2.81", "height_over_the_clean_slab's_outermost_atom_A": -0.03, "most_displaced_atom_of_the_slab": "Au, by 2.18 Å, with its neighbours 1 Zn at 2.49, 2 Au at 2.67, 1 Au at 2.78 Å", "place": "in the place of the atom that it pushed out", "adatom's_Bader_charge_e": 0.65, "adatom's_Hirshfeld_moment_muB": 0.0, "change_in_the_work_function_eV": -0.07, "atoms_around_the_adatom_A": "Zn 0.00 0.00 0.00; Au -1.48 -1.48 1.35; Au 1.19 1.19 -2.02; Au 2.64 -0.25 0.01; Au -0.25 2.64 0.01; Au 1.13 -1.70 -1.93; Au -1.70 1.13 -1.93; Au -1.71 -1.71 -1.91; Au -0.10 -3.38 0.07; Au -3.38 -0.10 0.07; Au 2.64 2.64 0.02; Au -0.27 -0.27 -4.04; Au 2.71 -3.16 0.02; Au -3.16 2.71 0.02"}}, "in_the_other_searches": {"RPBE": {"lowest site": {"place": "a fourfold hollow", "nearest_neighbours_A": "4 Au at 2.58", "size_of_the_adatom's_moment_muB": 0.0}, "saddle of the easiest hop": {"place": "a bridge", "nearest_neighbours_A": "2 Au at 2.59", "size_of_the_adatom's_moment_muB": 0.0}}}, "clean_surface": {"work_function_eV": {"r²SCAN+rVV10": 5.12, "PBEsol": 5.16, "RPBE": 4.89}, "top_layer's_d_band_centre_from_the_Fermi_level_eV": {"r²SCAN+rVV10": {"Au": -3.55}}}, "free_atom": {"moment_muB": {"r²SCAN+rVV10": 0.0, "PBEsol": 0.0, "RPBE": 0.0}}, "notes_on_the_results": {"doubts": ["The separate search in RPBE gave a lower barrier for exchange with a surface atom. Its saddle isn't quite r²SCAN+rVV10's, so the difference may be a missed path's, and not the functional's."]}, "run_times": ["r²SCAN+rVV10 relaxation of a bulk metal in the DFT code (1 atoms): 8 s on 8 vCPUs (AMD EPYC).", "r²SCAN+rVV10 relaxation of a clean slab (80 atoms): 464 s on 16 vCPUs (AMD EPYC).", "search for sites and paths on the learned potential PET-MAD-S v1.6.0 (81 atoms): 120 s on 8 vCPUs (Intel Xeon).", "r²SCAN+rVV10 single points that steer the search in the DFT code, 3 runs (81 atoms): 12 to 18 s each on one H100.", "search for sites and paths on the learned potential PET-MAD-S v1.6.0, corrected to the DFT points so far, 5 runs (81 atoms): 122 to 480 s each on 8 vCPUs (AMD EPYC, Intel Xeon).", "r²SCAN+rVV10 points that settle a minimum, and its search for lower states, in the DFT code, 2 runs (81 atoms): 40 to 58 s each on one H100.", "r²SCAN+rVV10 points that settle a saddle, and its search for lower states, in the DFT code, 2 runs (81 atoms): 45 to 59 s each on one H100.", "r²SCAN+rVV10 single point of a clean slab, with the search for lower states, in the DFT code (80 atoms): 709 s on 16 vCPUs (Intel Xeon).", "r²SCAN+rVV10 states of a free atom in the DFT code (1 atoms): 23 s on 8 vCPUs (AMD EPYC).", "r²SCAN+rVV10 single points for the adatom's vibrations in the DFT code, 2 runs (81 atoms): 23 to 24 s each on one H100.", "PBEsol relaxation of a bulk metal in the DFT code (1 atoms): 7 s on 8 vCPUs (AMD EPYC).", "PBEsol relaxation of a clean slab, 2 runs (80 atoms): 29 to 380 s each on 16 vCPUs (AMD EPYC, Intel Xeon).", "PBEsol single point of a clean slab, with the search for lower states, in the DFT code (80 atoms): 315 s on 16 vCPUs (Intel Xeon).", "PBEsol states of a free atom in the DFT code (1 atoms): 11 s on 8 vCPUs (AMD EPYC).", "PBEsol points that settle a minimum, and its search for lower states, in the DFT code (81 atoms): 31 s on one H100.", "PBEsol points that settle a saddle, and its search for lower states, in the DFT code, 2 runs (81 atoms): 32 to 48 s each on one H100.", "RPBE relaxation of a bulk metal in the DFT code (1 atoms): 7 s on 8 vCPUs (AMD EPYC).", "RPBE relaxation of a clean slab, 2 runs (80 atoms): 28 to 1,158 s each on 16 vCPUs (AMD EPYC, Intel Xeon).", "RPBE single point of a clean slab, with the search for lower states, in the DFT code (80 atoms): 595 s on 16 vCPUs (Intel Xeon).", "RPBE states of a free atom in the DFT code (1 atoms): 7 s on 8 vCPUs (AMD EPYC).", "RPBE points that settle a minimum, and its search for lower states, in the DFT code, 2 runs (81 atoms): 30 to 32 s each on one H100.", "RPBE points that settle a saddle, and its search for lower states, in the DFT code, 2 runs (81 atoms): 35 to 56 s each on one H100.", "RPBE single points that steer the search in the DFT code, 2 runs (81 atoms): 15 to 20 s each on one H100."]}